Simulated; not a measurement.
{"formula": "RaCoAm2S5", "space_group": "I4/mcm", "property": "magnetic ground state among collinear orders", "method": {"name": "r²SCAN", "program": "dft", "known_error": "On compounds of Ce, Yb and the actinides in our tests, it told rightly whether a magnet has a net moment or is an antiferromagnet in 29 of 41, and gave moments to 30 of 43 that have no magnetic order."}, "notes": ["The moments are spins alone, and a site's is that within a sphere whose radius is about 0.4 of its atom's shortest bond.", "A label such as S1 counts that element's sites, in the structure's order.", "The values with spin–orbit coupling rest on a further run, with no atom moved and the spins started along c. All the others leave it out.", "The polarisation is averaged over about 0.1 eV.", "Nearly all the compounds of Am and Ra from which the hull is built are copies of like elements' compounds, so a missing competing phase is likelier than usual.", "A partly filled 5f shell has several states in r²SCAN, and a calculation can end in one that is up to 0.1 eV per atom above the lowest, with another gap and another ranking of the magnetic orders. In our tests against measurement, r²SCAN bound trivalent americium too weakly, by about 0.8 eV for each Am atom, and tetravalent by 0.4. So it can make americium divalent where it really isn't.", "The moments on americium are the spins alone, without the orbital moment. In trivalent americium, the usual kind, the orbital moment cancels the spin, so americium may really have no moment.", "The fillings of the 5f orbitals in these states weren't compared, so some of the difference between them may not be a coupling of the spins.", "Without a U, r²SCAN can turn an insulating sulfide or selenide with moments into a metal, as r²SCAN did GaV₄S₈ in our tests, though most such metals had no gap in HSE06 either.", "r²SCAN can give a metal moments that are too large, or that the real one lacks, and can choose the wrong order."], "caution": "Some of these results are doubtful; see the notes after them.", "values": {"magnetic_order": "ferrimagnetic", "kind_of_order_is_decided_in_this_method": true, "net_moment_μB_per_formula_unit": 9.0, "magnetisation_T": 0.51, "site_moments_μB": {"Co": -2.32, "Am": 5.93, "S1": -0.2, "S2": -0.16}, "spin_polarisation_at_fermi_level_percent": 100, "whole_band_gap_of_the_insulating_spin_eV": 2.59, "with_spin_orbit": {"sizes_of_spin_moments_μB": {"Co": 2.29, "Am": 5.7, "S": 0.15}, "net_spin_moment_μB_per_formula_unit": 8.7}, "without_it_on_the_same_k_points": {"sizes_of_spin_moments_μB": {"Co": 2.32, "Am": 5.93, "S": 0.17}, "net_spin_moment_μB_per_formula_unit": 9.0}, "list_of_orders": [{"order": "the ground state's order (spins opposed in none of the Am–Am pairs at 3.68 Å, all of the Am–Co pairs at 3.88 Å, none of the Am–Am pairs at 4.12 Å, all of the Am–Co pairs at 5.03 Å, none of the Co–Co pairs at 5.53 Å and none of the Am–Am pairs at 5.83 Å)", "energy_meV_per_magnetic_atom": -26}, {"order": "spins opposed in none of the Am–Am pairs at 3.68 Å, half of the Am–Co pairs at 3.88 Å, none of the Am–Am pairs at 4.12 Å, half of the Am–Co pairs at 5.03 Å, all of the Co–Co pairs at 5.53 Å and none of the Am–Am pairs at 5.83 Å", "energy_meV_per_magnetic_atom": -18.0}, {"order": "spins opposed in none of the Am–Am pairs at 3.68 Å, half of the Am–Co pairs at 3.88 Å, none of the Am–Am pairs at 4.12 Å, half of the Am–Co pairs at 5.03 Å, none of the Co–Co pairs at 5.53 Å and none of the Am–Am pairs at 5.83 Å", "energy_meV_per_magnetic_atom": -6.7}, {"order": "parallel spins", "energy_meV_per_magnetic_atom": 0}, {"order": "spins opposed in none of the Am–Am pairs at 3.68 Å, half of the Am–Co pairs at 3.88 Å, half of the Am–Am pairs at 4.12 Å, all of the Am–Co pairs at 5.03 Å, half of the Co–Co pairs at 5.53 Å and all of the Am–Am pairs at 5.83 Å", "energy_meV_per_magnetic_atom": 7.2}]}, "structure": {"cell": {"a": 7.832, "c": 13.524}, "sites": [["Ra", "4a", 0, 0, 0.25], ["Co", "4b", 0, 0.5, 0.25], ["Am", "8h", 0.1622, 0.6622, 0], ["S", "4c", 0, 0, 0], ["S", "16l", 0.1452, 0.6452, 0.3659]], "relaxed_in": "r²SCAN", "starting_structure": "a guess, made by putting other elements into another crystal's structure, with its cell estimated from like compounds, by learned potentials and a fit to DFT's volumes"}, "ground_state": {"method": "r²SCAN", "program": "dft", "energy_above_hull_meV_per_atom": 14}, "notes_on_the_results": {"notes": ["By their coarse meshes of k-points, the list's energies can be several meV off.", "Spins are parallel out to 3.59 Å, and opposed in all of the Am–Co pairs at 3.83 Å and in none of the Am–Am pairs at 4.15 Å. The pairs that S bridges at over 140° are Am–S–Co at 5.04 Å (176°), all opposed; and Am–S–Am at 5.87 Å (180°), all parallel.", "This is the lowest state found from 19 collinear starts. The list's distances and energies, per Co or Am atom, are from rougher runs with fewer k-points, on the structure relaxed from parallel spins. With the two compared states relaxed and with the full k-points, this state lies 31 meV per Co or Am atom below parallel spins. The list leaves out further states, from +1.7 up.", "It is a half-metal, with its gap in the minority spin. r²SCAN puts the filled 5f levels of americium too high and the empty ones too low, which can close a gap, and then makes its magnetic order and spin polarisation unreliable.", "Spin–orbit coupling takes the ground state's density of states at the Fermi level from 0.71 to 0.91 per eV per atom. So large a change may come from a sharp peak, and is then unreliable."]}}